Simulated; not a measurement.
{"formula": "NbSe2", "space_group": "P-6m2", "property": "magnetic ground state among collinear orders", "method": {"name": "r²SCAN+rVV10", "program": "dft", "known_error": "On metals with no moment on V to Ni or in an f shell in our tests, it told rightly whether a magnet has a net moment or is an antiferromagnet in 4 of 7, gave moments to 7 of 18 that have no magnetic order, and made weak magnets' moments several times too large."}, "notes": ["The moments are spins alone, and a site's is that within a sphere whose radius is about 0.4 of its atom's shortest bond.", "A label such as Nb1 counts that element's sites, in the structure's order.", "r²SCAN+rVV10 can give a metal moments that are too large, or that the real one lacks, and can choose the wrong order."], "caution": "Some of these results are doubtful; see the notes after them.", "values": {"magnetic_order": "ferromagnetic", "kind_of_order_is_decided_in_this_method": false, "net_moment_μB_per_formula_unit": 0.87, "magnetisation_T": 0.15, "site_moments_μB": {"Nb1": 0.52, "Nb2": 0.55, "Nb3": 0.53}, "spin_polarisation_at_fermi_level_percent": -64, "list_of_orders": [{"order": "parallel spins", "energy_meV_per_magnetic_atom": 0}, {"order": "spins opposed in none of the Nb1–Nb1 pairs at 3.47 Å, all of the Nb1–Nb3 pairs at 6.41 Å and none of the Nb2–Nb3 pairs at 6.77 Å", "energy_meV_per_magnetic_atom": 1.0}, {"order": "spins opposed in none of the Nb1–Nb1 pairs at 3.47 Å, half of the Nb1–Nb3 pairs at 6.41 Å and half of the Nb2–Nb3 pairs at 6.77 Å", "energy_meV_per_magnetic_atom": 1.1}]}, "structure": {"cell": {"a": 3.474, "c": 25.707}, "sites": [["Nb", "1a", 0, 0, 0], ["Nb", "1d", "1/3", "2/3", 0.5], ["Nb", "2g", 0, 0, 0.2487], ["Se", "2g", 0, 0, 0.4351], ["Se", "2h", "1/3", "2/3", 0.0648], ["Se", "2i", "2/3", "1/3", 0.184], ["Se", "2i", "2/3", "1/3", 0.3137]], "relaxed_in": "r²SCAN+rVV10", "starting_structure": "a measured one from the Crystallography Open Database"}, "ground_state": {"method": "r²SCAN+rVV10", "program": "dft", "energy_above_hull_meV_per_atom": 0}, "notes_on_the_results": {"notes": ["By their coarse meshes of k-points, the list's energies can be several meV off.", "The polarisation is averaged over about 0.1 eV, and is negative since it favours the minority spin.", "The magnetic order is undecided, since the lowest states are too close to rank with confidence. One of them has opposed spins and no net moment, and the values are for another.", "This is the lowest state found from ten collinear starts. The list's distances and energies, per Nb, are from rougher runs with fewer k-points, on the structure relaxed from parallel spins. With the two compared states relaxed and with the full k-points, the best other state lies 2.2 meV per Nb higher. The list leaves out further states, from +1.3 up.", "It isn't a half-metal: the minority spin has a gap of 0.11 eV, but the Fermi level lies 0.12 eV above it."]}}